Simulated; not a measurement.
{"formula": "C6H12N2O7P2", "space_group": "P-1", "property": "band gap under pressure", "method": {"name": "r²SCAN+rVV10, from cells of slightly less and more volume with the shape and atoms relaxed, at 0 K", "program": "dft", "known_error": "In our tests of r²SCAN on nine mostly stiff crystals without moments, the gap's dE/d ln V was on average 1.0 eV from the measured one and its dE/dP 7 meV per GPa, though a soft crystal's error per GPa can be many times that."}, "notes": ["Its molecules, chains or layers are only weakly bound to one another, so the modulus, and any slope per GPa, is rough.", "The remaining notes are on the crystal's structure and ground state.", "In a crystal of molecules, the gap in r²SCAN+rVV10 was typically 35 to 45% narrower than by G₀W₀ in our tests."], "values": {"gap_slope_with_pressure_meV_per_GPa": -64.3, "gap_slope_with_log_volume_eV": 1.69, "least_direct_gap_slope_with_log_volume_eV": 1.77, "hydrostatic_bulk_modulus_GPa": 26.3}, "structure": {"cell": {"a": 7.198, "b": 7.14, "c": 11.439, "alpha": 81.08, "beta": 85.94, "gamma": 64.3}, "sites": [["C", "2i", 0.03, 0.2312, 0.388], ["C", "2i", 0.0904, 0.27, 0.2723], ["C", "2i", 0.1434, 0.2302, 0.4815], ["C", "2i", 0.2626, 0.3103, 0.2504], ["C", "2i", 0.3193, 0.2644, 0.4592], ["C", "2i", 0.3787, 0.3048, 0.3435], ["H", "2i", 0.0363, 0.2681, 0.0928], ["H", "2i", 0.0221, 0.8936, 0.8069], ["H", "2i", 0.1045, 0.801, 0.5958], ["H", "2i", 0.0949, 0.2023, 0.5718], ["H", "2i", 0.1775, 0.6313, 0.8282], ["H", "2i", 0.1907, 0.4788, 0.085], ["H", "2i", 0.2418, 0.7749, 0.2928], ["H", "2i", 0.3105, 0.9336, 0.9916], ["H", "2i", 0.3733, 0.2253, 0.0883], ["H", "2i", 0.4104, 0.2601, 0.5319], ["H", "2i", 0.4338, 0.4127, 0.127], ["H", "2i", 0.5128, 0.3359, 0.3243], ["P", "2i", 0.1338, 0.1656, 0.8456], ["P", "2i", 0.4939, 0.2454, 0.8096], ["O", "2i", 0.0107, 0.8435, 0.239], ["O", "2i", 0.0507, 0.3194, 0.9334], ["O", "2i", 0.2565, 0.9369, 0.9098], ["O", "2i", 0.3018, 0.2204, 0.7628], ["O", "2i", 0.3851, 0.9455, 0.1039], ["O", "2i", 0.3841, 0.7533, 0.3098], ["O", "2i", 0.4172, 0.4518, 0.8571], ["N", "2i", 0.0231, 0.7456, 0.8227], ["N", "2i", 0.3203, 0.3585, 0.129]], "relaxed_in": "r²SCAN+rVV10", "starting_structure": "a measured one from the Crystallography Open Database"}, "ground_state": {"method": "r²SCAN+rVV10", "program": "dft", "energy_above_hull_meV_per_atom": 100, "band_gap_eV": 4.75, "magnetic_order": "none"}, "notes_on_the_results": {"notes": ["With 2% less and more volume (steps of 0.02 in ln V), and the shape and atoms relaxed, the pressure changes by +0.56 and −0.49 GPa, which is a bulk modulus of 26.3 GPa. Each 1% of volume changes a by 0.18%, b by 0.34% and c by 0.42%, and the angles too.", "The r²SCAN+rVV10 gap changes by −34 meV when squeezed and by +34 meV when stretched, so dE/d ln V is 1.69 eV and dE/dP is −64.3 meV per GPa.", "The least direct gap changes by −37 meV when squeezed and by +34 meV when stretched, so its dE/d ln V is 1.77 eV and its dE/dP is −67.2 meV per GPa."]}, "run_times": {"this_property": ["r²SCAN+rVV10 relaxation in a fixed cell, 11 runs (58 atoms, 90 k-points): from 49 s (4 steps) to 3.7 min (9 steps) on 16 vCPUs (Intel Xeon), summing to 23 min.", "r²SCAN+rVV10 single point with band energies, 3 runs (58 atoms, 18 k-points, bands at 38 k-points): 13 to 21 s each on 16 vCPUs (Intel Xeon), summing to 48 s.", "Together these used 6.3 vCPU-hours."]}}